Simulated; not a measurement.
{"formula": "MnB2O4", "space_group": "P2_1/c", "property": "electronic permittivity and Born charges", "method": {"name": "HSE06 perturbation theory, with the ions held, on the structure from r²SCAN+U (U = 1.7 eV on Mn), in its magnetic order", "program": "dft", "known_error": "In our tests of HSE06 on 15 magnetic insulators, beside four in which it gave no value or didn't finish, the electronic permittivity was typically 6% from the measured one, and no crystal's mean error was much over 10%, except in two compounds of Eu, whose values were 20 and 51% too high."}, "notes": ["The indices and the reflectance, at normal incidence, hold well below the gap and above the vibrations, and the polarisability is by Clausius and Mossotti's relation. A single permittivity is a mean over directions, and the single index and the reflectance follow from the mean electronic permittivity. The principal indices are listed lowest first, and the birefringence is their spread.", "Tensors have x along a and y in the plane of a and b, and a Born tensor is that of the atom at its site's listed position, with a row for each direction of the field. An element's sites are numbered in the structure's order.", "The structure's stability wasn't tested in HSE06.", "The remaining notes are on the crystal's structure and ground state.", "In our tests on oxides of divalent Mn or Ni, the gap in r²SCAN with a U was mostly too narrow, by up to 1.8 eV.", "r²SCAN+U can choose the wrong magnetic order, or give one to a crystal that really has none."], "structure": {"cell": {"a": 7.121, "b": 7.468, "c": 8.79, "beta": 94.13}, "sites": [["Mn", "4e", 0.0003, 0.2141, 0.3754], ["Mn", "4e", 0.4705, 0.7425, 0.6426], ["B", "4e", 0.1824, 0.0679, 0.1378], ["B", "4e", 0.2055, 0.5637, 0.3684], ["B", "4e", 0.302, 0.1005, 0.6199], ["B", "4e", 0.3119, 0.5977, 0.8838], ["O", "4e", 0.0097, 0.5044, 0.3289], ["O", "4e", 0.1685, 0.2481, 0.5813], ["O", "4e", 0.2217, 0.7481, 0.3067], ["O", "4e", 0.2315, 0.559, 0.0316], ["O", "4e", 0.2603, 0.5587, 0.5309], ["O", "4e", 0.297, 0.0618, 0.2858], ["O", "4e", 0.3226, 0.0575, 0.7835], ["O", "4e", 0.4891, 0.1568, 0.5791]], "relaxed_in": "r²SCAN+U (U = 1.7 eV on Mn)", "starting_structure": "a calculated one from the Materials Project"}, "values": {"electronic_permittivity": 3.22, "refractive_index": 1.79, "principal_refractive_indices": [1.784, 1.79, 1.808], "birefringence": 0.024, "reflectance_below_the_gap": 0.081, "electronic_polarisability_Å3_per_formula_unit": 5.92, "electronic_permittivity_tensor": [[3.2, 0, 0.04], [0, 3.21, 0], [0.04, 0, 3.25]], "born_charges_e": [{"site": "Mn1", "mean": 2.51, "tensor": [[2.54, 0.02, 0.13], [0, 2.46, 0.09], [0.1, 0.06, 2.52]]}, {"site": "Mn2", "mean": 2.49, "tensor": [[2.55, 0.09, 0.12], [0.03, 2.4, -0.22], [0.13, -0.22, 2.51]]}, {"site": "B1", "mean": 2.51, "tensor": [[2.43, 0.08, -0.01], [-0.14, 2.56, 0.03], [0, -0.01, 2.56]]}, {"site": "B2", "mean": 2.55, "tensor": [[2.47, 0.1, -0.15], [-0.06, 2.52, 0.11], [-0.11, 0.11, 2.66]]}, {"site": "B3", "mean": 2.52, "tensor": [[2.56, -0.08, -0.02], [-0.16, 2.58, -0.02], [0.09, -0.05, 2.41]]}, {"site": "B4", "mean": 2.5, "tensor": [[2.34, 0.14, 0.16], [-0.01, 2.52, -0.11], [0.02, -0.08, 2.64]]}, {"site": "O1", "mean": -1.91, "tensor": [[-2.63, -0.03, -0.03], [-0.04, -1.71, 0.18], [0, 0.13, -1.4]]}, {"site": "O2", "mean": -1.86, "tensor": [[-1.55, 0.49, -0.21], [0.4, -2.41, -0.18], [-0.24, -0.15, -1.61]]}, {"site": "O3", "mean": -1.88, "tensor": [[-1.57, -0.5, -0.14], [-0.42, -2.41, -0.05], [-0.1, -0.12, -1.65]]}, {"site": "O4", "mean": -1.89, "tensor": [[-1.66, 0.09, 0.17], [0.11, -1.91, 0.33], [0.17, 0.31, -2.12]]}, {"site": "O5", "mean": -1.87, "tensor": [[-1.47, -0.28, 0.04], [-0.3, -1.68, 0.24], [0, 0.24, -2.44]]}, {"site": "O6", "mean": -1.89, "tensor": [[-1.66, 0.1, -0.47], [0.07, -1.87, 0.31], [-0.41, 0.4, -2.13]]}, {"site": "O7", "mean": -1.88, "tensor": [[-1.7, -0.44, 0.33], [-0.42, -1.77, 0.36], [0.27, 0.36, -2.17]]}, {"site": "O8", "mean": -1.91, "tensor": [[-2.66, -0.05, 0.08], [-0.07, -1.29, 0.07], [0.08, 0.11, -1.77]]}]}, "ground_state": {"method": "r²SCAN+U", "program": "dft", "energy_above_hull_meV_per_atom": 20, "magnetic_order": "antiferromagnetic"}, "run_times": {"this_property": ["HSE06 single point (56 atoms, 8 k-points, spin-polarised): 64 s on 16 vCPUs (AMD EPYC).", "HSE06 DFPT permittivity and Born charges with their ground state (56 atoms, 8 k-points, further k-points of its own for the field's response, spin-polarised): 9.0 min on 32 vCPUs (AMD EPYC).", "Together these used 5.1 vCPU-hours."]}}